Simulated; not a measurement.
{"material": "amorphous SiO₂/largely crystalline HfO₂ with an oxide layer of Ti, at 10.9×10¹⁴ cations/cm²", "family": "thinner and thicker dipole layers between amorphous silica and largely crystalline hafnia", "design": {"dopant": "Ti", "codopant": null, "share": 50, "cations": 12}, "added_cations_1e14_per_cm2": {"Ti": 10.88}, "method": "Learned potentials made this structure. NEP89 quenched the two films, and PET-MAD relaxed them, and then, with every mass set to 25 u, melted the middle of the stack at 5000 K, held it at 3200 K for 4.5 ps, cooled it to 1400 K in 9 ps and then to 100 K, and relaxed it. r²SCAN at 500 eV (PAW, Γ point, dipole correction) then relaxed it for up to 12 steps, towards 0.12 eV/Å. Atoms tagged 0 stayed where the potentials put them, and those tagged 2 moved as one body. The undoped stacks' and crystalline oxides' values were calculated beforehand in the DFT code, with the same PAW files. A threshold shift is the vacuum step of a blank, which is the same stack with a layer of HfO₂, less this stack's. The blank's layer has as many cations as this one. What HSE06 adds to the blank is taken from a blank with eight. No cell was tested for whether bonds still join the silica to the hafnia.", "check_against_measurements": "At this dose the method failed its check. With La, Al and Y, mean shifts from the blank were 0.37 V off, where predicting no shift gives 0.29, though the three came out in the measured order. From the stack with no layer, which wasn't the check's zero, they were 0.20 V off. The measured values were interpolated or scaled from other doses, and the other elements and quantities are unchecked at this one. Measured with Ti alone, in other stacks: about +0.25 V for 1 nm of its oxide (Maeng et al., Applied Physics Letters 96, 082905, 2010).", "limits": "There is no silicon channel, gate metal or fixed charge, and the layer was put at the interface by hand. The potentials have no explicit long-range electrostatics. PET-MAD's energies favour large dipoles more than r²SCAN's do, so it probably exaggerates differences between layers. The slab's free faces can set its gap. The melt's height is fixed by an assumed volume for each oxide, which the added thickness mostly repeats.", "note": "This is one small glass. Its step scatters from glass to glass by 0.6 to 1.2 V, depending on the layer, so only the mean of many is a prediction. A state's shares are as the DFT code divides it among the atoms, and another division would give other shares.", "zero_of_the_shifts": "The blank only adds HfO₂ to HfO₂, which should shift nothing, yet its vacuum step lies 0.41 ± 0.05 V from that of the stack with no layer, for an unknown cause. So the zero of these shifts is unsure by about that much, and those from the blank were mostly more negative than the measured ones. This layer's mean shift is negative from the blank and positive from the stack with no layer, so the calculation doesn't show which way it moves a threshold.", "threshold_shift_of_all_cells_V": {"mean": -0.198, "standard_error": 0.073, "cells": 126, "mean_from_the_stack_with_no_layer": 0.211}, "r2SCAN": {"vacuum_step_hafnia_less_silica_eV": -1.49, "slab_gap_eV": 3.219, "highest_filled_state_shares": {"O": 0.93, "Si": 0.02, "Hf": 0.01, "Ti": 0.04}, "lowest_empty_state_shares": {"O": 0.2, "Si": 0.0, "Hf": 0.04, "Ti": 0.76}, "threshold_shift_V": 0.406, "largest_force_left_eV_per_angstrom": 0.078, "dopants": {"Ti": {"effective_coordination_number": 4.64, "oxygen_bond_angstrom": 1.89, "share_of_its_oxygens_on_Si": 0.23, "share_of_its_oxygens_on_Hf": 0.64}}, "Si_O_Si_bridges": 43, "oxygens_on_one_Si": 10, "O_O_bonds": 0}, "structure_from_the_learned_potentials": {"cell_angstrom": [10.5, 10.5, 30.0], "elements": "O O O Si O O Si O O Si Si Si O O Si Si O Si O Si O Si Si Si O O Si O Si O O O Si Si O O Si O O Si O O Si O O O O O O O O O O Si O Si Si O O Si O O O O O O O O Si O O O O O O O Hf Hf Hf Hf Hf Hf O Hf O Hf O O O O Hf O Hf O O O Hf O O Hf O O O O O O Hf Hf O O O O Hf Hf O O O O O O O O O O Hf O O O O O Hf Hf Hf Hf O Hf O Hf O O O O O Hf O O Ti O O O Ti O O Ti Ti O O Ti O O Ti Ti Ti O O O O O O O Ti Ti Ti Ti O O O O O O", "tags": "100100001000001110111101111100100010100001000010111100110001100001110101211222212111111212221122221122111111212121212111212221212211222212121221111111111111111111111111111111111111", "positions_angstrom": [[0.838, 8.852, 12.23], [1.394, 6.51, 7.414], [8.62, 4.161, 5.157], [8.871, 6.465, 16.159], [8.257, 10.079, 8.696], [5.277, 7.773, 5.629], [3.845, 8.242, 6.196], [9.301, 0.424, 6.595], [5.277, 8.154, 10.23], [4.896, 7.31, 8.907], [1.675, 0.043, 8.782], [8.517, 4.153, 8.285], [9.757, 8.275, 7.328], [2.667, 0.768, 7.745], [8.967, 9.161, 9.957], [6.402, 2.73, 11.419], [4.873, 3.169, 11.831], [6.628, 7.547, 6.482], [4.165, 6.242, 12.037], [2.153, 8.795, 11.304], [3.837, 2.225, 9.705], [6.493, 7.795, 11.289], [4.367, 3.67, 6.199], [4.355, 7.549, 12.977], [9.606, 10.203, 11.013], [9.561, 5.607, 12.013], [8.214, 5.225, 11.217], [9.172, 9.354, 13.731], [2.022, 5.938, 6.032], [6.277, 7.185, 8.049], [7.745, 8.638, 10.857], [3.202, 4.806, 6.065], [3.911, 0.792, 6.735], [8.727, 9.536, 7.246], [6.384, 2.497, 9.773], [3.847, 7.892, 7.8], [10.131, 9.891, 12.534], [3.892, 2.138, 5.777], [4.679, 3.568, 7.789], [0.535, 7.675, 8.135], [0.061, 2.708, 6.326], [7.535, 3.86, 11.789], [7.195, 4.681, 5.827], [7.486, 8.92, 6.415], [1.434, 8.998, 8.378], [0.747, 5.16, 5.315], [1.335, 9.57, 15.311], [3.81, 9.864, 5.954], [10.041, 7.898, 9.603], [7.036, 1.601, 12.394], [5.873, 8.086, 12.763], [2.178, 1.77, 14.62], [7.202, 4.192, 7.365], [10.064, 4.243, 5.976], [4.245, 5.934, 9.411], [3.28, 5.99, 10.719], [5.148, 2.332, 8.717], [7.341, 6.294, 5.766], [0.371, 0.977, 8.581], [3.428, 3.031, 11.045], [2.217, 10.131, 10.322], [2.702, 7.331, 5.442], [9.688, 4.899, 7.428], [8.979, 2.593, 8.401], [5.714, 4.137, 5.349], [1.238, 6.752, 13.772], [2.701, 4.49, 10.797], [8.48, 4.933, 9.658], [9.943, 1.676, 7.45], [2.288, 7.305, 10.552], [5.21, 1.019, 7.731], [3.313, 8.741, 12.487], [9.772, 0.935, 24.843], [6.205, 9.725, 21.135], [1.233, 4.396, 16.211], [1.022, 3.328, 22.827], [2.775, 4.745, 23.309], [1.022, 2.083, 24.415], [8.028, 7.327, 24.418], [8.0, 3.073, 20.734], [6.274, 4.746, 23.308], [8.038, 8.428, 20.769], [6.35, 7.184, 21.201], [4.64, 8.301, 20.58], [2.858, 9.661, 20.99], [5.386, 9.749, 16.77], [2.809, 2.327, 16.94], [8.034, 8.577, 22.836], [8.014, 1.725, 19.202], [1.024, 5.856, 23.028], [9.775, 9.991, 23.321], [1.026, 8.577, 22.835], [0.959, 3.187, 20.665], [5.069, 9.245, 18.81], [9.778, 8.624, 24.798], [2.774, 8.626, 24.791], [8.023, 2.08, 24.413], [2.772, 3.378, 24.784], [6.203, 4.471, 21.192], [4.825, 2.481, 17.411], [9.773, 3.376, 24.789], [4.523, 0.607, 23.024], [9.72, 9.77, 21.166], [8.447, 1.167, 14.91], [3.771, 9.258, 15.63], [2.833, 4.454, 21.121], [0.624, 8.932, 17.264], [2.506, 0.544, 19.475], [4.525, 5.86, 23.02], [0.949, 4.712, 19.196], [6.271, 3.377, 24.779], [2.629, 1.946, 21.006], [2.772, 9.994, 23.317], [9.66, 0.558, 19.442], [2.778, 6.183, 24.837], [6.264, 1.889, 20.887], [8.026, 0.604, 23.029], [2.943, 5.706, 17.836], [4.431, 3.936, 19.094], [7.95, 9.782, 19.286], [2.773, 0.937, 24.839], [4.909, 6.531, 19.334], [1.021, 0.605, 23.03], [4.521, 3.333, 22.825], [6.273, 9.994, 23.317], [0.905, 1.746, 19.148], [6.275, 6.183, 24.836], [1.727, 4.1, 13.766], [8.029, 3.328, 22.827], [8.026, 5.856, 23.025], [9.607, 5.797, 19.511], [4.445, 2.869, 20.789], [4.522, 2.083, 24.409], [4.526, 7.33, 24.415], [9.774, 6.181, 24.841], [9.775, 4.743, 23.313], [9.796, 7.201, 21.006], [1.025, 7.328, 24.419], [2.78, 7.152, 20.505], [6.276, 8.625, 24.789], [0.826, 9.677, 19.281], [4.524, 8.582, 22.833], [6.271, 0.937, 24.837], [1.024, 8.231, 20.676], [6.984, 6.267, 11.26], [7.932, 4.563, 19.385], [1.173, 5.666, 17.425], [2.281, 2.193, 11.788], [9.396, 8.02, 16.268], [6.484, 3.631, 17.177], [8.193, 2.441, 13.663], [7.163, 3.678, 14.514], [9.76, 1.994, 20.965], [6.519, 5.839, 19.9], [1.118, 2.339, 13.17], [9.733, 10.387, 17.202], [4.374, 1.373, 19.241], [6.483, 0.502, 19.512], [9.886, 3.273, 13.354], [9.779, 4.494, 21.168], [0.106, 5.3, 13.539], [2.614, 3.482, 15.447], [2.229, 7.895, 14.795], [4.613, 0.973, 15.952], [0.185, 0.816, 13.015], [3.913, 7.098, 14.445], [2.39, 10.26, 17.561], [7.9, 7.005, 19.284], [9.463, 5.739, 14.824], [1.59, 7.254, 16.377], [2.768, 0.375, 15.858], [3.31, 5.51, 19.533], [6.282, 4.605, 15.758], [8.709, 9.913, 15.473], [9.627, 5.675, 17.397], [6.207, 0.875, 17.721], [7.264, 6.172, 16.142], [4.411, 3.996, 15.714], [7.046, 9.368, 15.831], [0.545, 7.302, 18.755]]}, "structure_after_r2SCAN": {"cell_angstrom": [10.5, 10.5, 30.0], "elements": "O O O Si O O Si O O Si Si Si O O Si Si O Si O Si O Si Si Si O O Si O Si O O O Si Si O O Si O O Si O O Si O O O O O O O O O O Si O Si Si O O Si O O O O O O O O Si O O O O O O O Hf Hf Hf Hf Hf Hf O Hf O Hf O O O O Hf O Hf O O O Hf O O Hf O O O O O O Hf Hf O O O O Hf Hf O O O O O O O O O O Hf O O O O O Hf Hf Hf Hf O Hf O Hf O O O O O Hf O O Ti O O O Ti O O Ti Ti O O Ti O O Ti Ti Ti O O O O O O O Ti Ti Ti Ti O O O O O O", "tags": "100100001000001110111101111100100010100001000010111100110001100001110101211222212111111212221122221122111111212121212111212221212211222212121221111111111111111111111111111111111111", "positions_angstrom": [[0.834, 9.048, 12.322], [1.394, 6.51, 7.414], [8.62, 4.161, 5.157], [8.608, 6.669, 16.054], [8.257, 10.079, 8.696], [5.277, 7.773, 5.629], [3.845, 8.242, 6.196], [9.301, 0.424, 6.595], [5.244, 8.211, 10.204], [4.896, 7.31, 8.907], [1.675, 0.043, 8.782], [8.517, 4.153, 8.285], [9.757, 8.275, 7.328], [2.667, 0.768, 7.745], [8.946, 9.145, 9.95], [6.329, 2.789, 11.416], [4.808, 3.264, 11.797], [6.628, 7.547, 6.482], [4.07, 6.3, 12.083], [2.102, 8.87, 11.326], [3.814, 2.252, 9.695], [6.431, 7.839, 11.282], [4.367, 3.67, 6.199], [4.277, 7.625, 12.997], [9.582, 10.216, 10.966], [9.45, 5.738, 11.962], [8.117, 5.286, 11.181], [9.03, 9.506, 13.675], [2.022, 5.938, 6.032], [6.277, 7.185, 8.049], [7.728, 8.631, 10.862], [3.202, 4.806, 6.065], [3.911, 0.792, 6.735], [8.727, 9.536, 7.246], [6.367, 2.514, 9.783], [3.847, 7.892, 7.8], [10.04, 10.029, 12.518], [3.892, 2.138, 5.777], [4.679, 3.568, 7.789], [0.535, 7.675, 8.135], [0.061, 2.708, 6.326], [7.466, 3.92, 11.782], [7.195, 4.681, 5.827], [7.486, 8.92, 6.415], [1.434, 8.998, 8.378], [0.747, 5.16, 5.315], [1.096, 9.753, 15.228], [3.81, 9.864, 5.954], [10.033, 7.893, 9.6], [6.934, 1.682, 12.426], [5.812, 8.117, 12.761], [1.928, 1.949, 14.566], [7.202, 4.192, 7.365], [10.064, 4.243, 5.976], [4.215, 5.972, 9.458], [3.216, 6.05, 10.744], [5.148, 2.332, 8.717], [7.341, 6.294, 5.766], [0.371, 0.977, 8.581], [3.37, 3.09, 11.007], [2.192, 10.174, 10.322], [2.702, 7.331, 5.442], [9.688, 4.899, 7.428], [8.979, 2.593, 8.401], [5.714, 4.137, 5.349], [1.115, 6.88, 13.722], [2.636, 4.548, 10.763], [8.437, 4.949, 9.644], [9.943, 1.676, 7.45], [2.208, 7.361, 10.599], [5.21, 1.019, 7.731], [3.293, 8.832, 12.458], [9.432, 1.222, 24.736], [5.876, 10.013, 21.033], [0.965, 4.594, 16.117], [0.683, 3.615, 22.72], [2.436, 5.032, 23.201], [0.683, 2.37, 24.308], [7.689, 7.614, 24.311], [7.674, 3.36, 20.628], [5.935, 5.033, 23.201], [7.724, 8.714, 20.659], [6.033, 7.478, 21.102], [4.301, 8.567, 20.48], [2.529, 9.938, 20.886], [5.136, 9.953, 16.692], [2.522, 2.517, 16.892], [7.694, 8.864, 22.728], [7.682, 2.001, 19.12], [0.685, 6.143, 22.921], [9.436, 10.278, 23.214], [0.686, 8.864, 22.728], [0.629, 3.454, 20.557], [4.759, 9.464, 18.72], [9.439, 8.911, 24.69], [2.434, 8.913, 24.684], [7.684, 2.367, 24.306], [2.432, 3.665, 24.676], [5.86, 4.753, 21.084], [4.54, 2.687, 17.327], [9.433, 3.663, 24.681], [4.184, 0.894, 22.917], [9.381, 10.063, 21.059], [8.306, 1.357, 14.903], [3.513, 9.43, 15.577], [2.509, 4.725, 21.031], [0.359, 9.152, 17.192], [2.176, 0.821, 19.363], [4.186, 6.147, 22.913], [0.662, 4.99, 19.105], [5.932, 3.664, 24.672], [2.29, 2.214, 20.897], [2.432, 10.281, 23.21], [9.333, 0.836, 19.323], [2.439, 6.47, 24.729], [5.935, 2.178, 20.805], [7.686, 0.891, 22.922], [2.654, 5.96, 17.724], [4.065, 4.166, 18.982], [7.622, 10.059, 19.176], [2.434, 1.224, 24.732], [4.574, 6.778, 19.274], [0.682, 0.892, 22.923], [4.182, 3.62, 22.718], [5.934, 10.282, 23.209], [0.578, 2.028, 19.027], [5.936, 6.47, 24.728], [1.579, 4.265, 13.676], [7.69, 3.615, 22.72], [7.687, 6.144, 22.917], [9.297, 6.084, 19.414], [4.107, 3.131, 20.694], [4.183, 2.37, 24.302], [4.187, 7.617, 24.307], [9.435, 6.468, 24.733], [9.436, 5.03, 23.206], [9.476, 7.489, 20.907], [0.686, 7.615, 24.312], [2.453, 7.421, 20.405], [5.937, 8.912, 24.681], [0.503, 9.959, 19.197], [4.185, 8.869, 22.725], [5.932, 1.224, 24.73], [0.71, 8.51, 20.58], [6.862, 6.292, 11.205], [7.615, 4.857, 19.297], [0.882, 5.885, 17.312], [2.212, 2.279, 11.772], [9.109, 8.227, 16.196], [6.203, 3.83, 17.123], [8.063, 2.606, 13.655], [6.969, 3.83, 14.478], [9.437, 2.277, 20.852], [6.204, 6.133, 19.819], [0.959, 2.513, 13.076], [9.456, 10.584, 17.109], [4.08, 1.602, 19.173], [6.154, 0.78, 19.444], [9.745, 3.463, 13.376], [9.459, 4.776, 21.059], [-0.055, 5.454, 13.508], [2.36, 3.661, 15.39], [2.047, 8.08, 14.734], [4.326, 1.16, 15.881], [-0.046, 1.025, 12.929], [3.761, 7.249, 14.464], [2.104, 10.443, 17.491], [7.59, 7.294, 19.181], [9.257, 5.975, 14.737], [1.297, 7.47, 16.292], [2.5, 0.541, 15.786], [2.971, 5.762, 19.434], [6.039, 4.767, 15.674], [8.47, 10.078, 15.391], [9.345, 5.896, 17.311], [5.92, 1.098, 17.629], [7.008, 6.349, 16.026], [4.159, 4.149, 15.627], [6.776, 9.59, 15.714], [0.254, 7.564, 18.666]]}, "run_times": ["melt and quench of 2 cells with the learned potential PET-MAD, 64 runs (180 atoms): 2,387 to 5,662 s each on 4 vCPUs (AMD EPYC, Intel Xeon).", "r²SCAN relaxation, 128 runs (180 atoms): 97 to 650 s each on 16 vCPUs (AMD EPYC, Intel Xeon).", "HSE06 single point, 4 runs (180 atoms): 464 to 600 s each on 16 vCPUs (AMD EPYC)."]}